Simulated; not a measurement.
{"formula": "Mn3Co5", "space_group": "Cmmm", "property": "magnetic moments under pressure", "method": {"name": "r²SCAN, from cells of slightly less and more volume with the shape and atoms relaxed, at 0 K", "program": "dft", "known_error": "In our tests of r²SCAN on three strongly magnetic metals, the net moment's fall with pressure was within 12% of the measured one in two of them, but three times too small in YFe₂, and in 29 crystals whose d ln m/d ln V was 1 or more, another meta-GGA found no magnetic order in half, and typically differed by a factor of two in the rest."}, "notes": ["r²SCAN can give V, Cr or Mn moments that are too large, or that the real metal lacks, and may then make it far too soft. In one test, on ten metals in which a third or more of the atoms were of those elements and had at least 1 μB, three bulk moduli were 24 to 43% below the measured ones, and the rest within 18%.", "The remaining notes are on the crystal's structure and ground state.", "r²SCAN puts the magnetic metals Cr, Fe and Co too low in energy beside many of their compounds, so one that has been made can seem unstable, most of all where that element is among its competing phases.", "r²SCAN can give a metal moments that are too large, or that the real one lacks, and can choose the wrong order.", "r²SCAN's large moments on Mn made several metals' volumes over 5% too large in our tests."], "structure": {"cell": {"a": 5.707, "b": 8.064, "c": 4.033}, "sites": [["Mn", "2a", 0, 0, 0], ["Mn", "4j", 0, 0.2455, 0.5], ["Co", "2b", 0.5, 0, 0], ["Co", "4e", 0.25, 0.25, 0], ["Co", "4h", 0.2601, 0, 0.5]], "relaxed_in": "r²SCAN", "starting_structure": "a calculated one from the Alexandria database"}, "values": {"log_moment_slope_with_log_volume": 0.39, "hydrostatic_bulk_modulus_GPa": 191}, "ground_state": {"method": "r²SCAN", "program": "dft", "energy_above_hull_meV_per_atom": 18, "magnetic_order": "ferromagnetic"}, "notes_on_the_results": {"notes": ["With 2% less and more volume (steps of 0.02 in ln V), and the shape and atoms relaxed, in the same magnetic order, the pressure changes by +4.06 and −3.59 GPa, which is a bulk modulus of 191 GPa. Each 1% of volume changes a by 0.33%, b by 0.34% and c by 0.33%.", "The integral of the spin density's size, which is 2.50 μB per atom, changes by −0.69% when squeezed and by +0.88% when stretched, so d ln m/d ln V is 0.39. The net moment changes by −0.058 and +0.099 μB per formula unit."]}, "run_times": {"this_property": ["r²SCAN relaxation in a fixed cell, 8 runs (8 atoms, 864 k-points, spin-polarised): from 15 s (1 step) to 28 s (4 steps) on 16 vCPUs (AMD EPYC), summing to 2.9 min."]}}